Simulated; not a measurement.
{"formula": "La3NiZn2", "space_group": "Pnma", "property": "orbital make-up of the electronic states", "method": {"name": "r²SCAN, with Löwdin's projections of the states", "program": "our DFT code", "known_error": "In our tests on 61 crystals, our DFT code and VASP agreed within 0.05 eV on a centre and 1 point on a share nine times in ten, but another choice of orbitals often changes a share by 10 to 60% of itself, and typically moves a centre by 0.1 eV, or by 0.3 for an early metal's d and 0.7 for a metal's p."}, "notes": ["Our DFT code projects the states on free atoms' orbitals, made orthogonal by Löwdin's method, and our own script averages over energy, so counts and shares are approximate.", "A shell's centre is the mean energy of the middle 80% of its filled states, over all its element's atoms, and its marks are the means around their 10% and 90% points. Its count includes its share of the bonds, so a formally empty shell has one too.", "In our tests against measurement (in arXiv:1505.05245 and arXiv:2007.11150), r²SCAN put the d states of Zn and Cd 1.6 to 3.2 eV too high.", "Energies are from the Fermi level, and states are counted down to −12 eV, or −17 for La 5d and Zn 3d. A shell may have gaps between its marks, so its centre is a mean and needn't be a level. Weight in a distant band can pull a mark far out, and the centre too.", "Densities of states are of both spins, and are converged to about 5%, except beside narrow peaks and in dips. Those at the Fermi level are averaged over about 0.1 eV, so beside a steep edge they take in its tail.", "The rest of the states lies in shells that aren't named, such as most elements' outer s, or in no orbital, as between the atoms. Most metals' empty p shells aren't projected on, so their neighbours' counts and shares take in part of that weight.", "The d shell of La is wide enough to take in part of the neighbours' states, so its weight in the filled states and at the Fermi level can be too high.", "The f shell of La is empty in the free atom, so its count is mixed in from other states, and its weight in the filled states and at the Fermi level depends much on the projection."], "structure": {"cell": {"a": 12.728, "b": 4.776, "c": 9.995}, "sites": [["La", "4c", 0.0555, 0.25, 0.0992], ["La", "4c", 0.2477, 0.25, 0.7738], ["La", "4c", 0.3946, 0.25, 0.0671], ["Ni", "4c", 0.1124, 0.25, 0.3618], ["Zn", "4c", 0.2926, 0.25, 0.4664], ["Zn", "4c", 0.4908, 0.25, 0.7856]], "relaxed_in": "r²SCAN", "starting_structure": "a calculated one from the Alexandria database"}, "values": {"filled_shells": {"La 5d": {"electrons_per_atom": 2.6, "centre_eV": -1.57, "lower_mark_eV": -4.3, "upper_mark_eV": -0.2}, "La 4f": {"electrons_per_atom": 0.2, "centre_eV": -1.14, "lower_mark_eV": -3.5, "upper_mark_eV": -0.1}, "Ni 3d": {"electrons_per_atom": 8.9, "centre_eV": -1.89, "lower_mark_eV": -2.2, "upper_mark_eV": -1.3}, "Zn 3d": {"electrons_per_atom": 9.9, "centre_eV": -7.19, "lower_mark_eV": -7.3, "upper_mark_eV": -7.1}}, "states_at_the_fermi_level_per_eV_per_atom": 0.81, "mean_states_per_eV_per_atom_in_ranges_from_the_fermi_level": {"−1.5 to 0 eV": 0.78, "−0.3 to 0 eV": 0.8, "0 to 0.3 eV": 0.79, "0 to 1.5 eV": 0.96}, "shares_at_the_fermi_level_percent": {"La 5d": 63, "La 4f": 7, "Ni 3d": 7, "the rest": 22}, "states_at_the_fermi_level_per_eV_per_atom_of_its_element": {"La 5d": 1.03, "La 4f": 0.12, "Ni 3d": 0.34, "Zn 3d": 0.011}}, "ground_state": {"method": "r²SCAN", "program": "our DFT code", "energy_above_hull_meV_per_atom": 13, "magnetic_order": "none"}, "notes_on_the_results": {"notes": ["Within 1.5 eV of the Fermi level the density of states, per eV and atom and averaged over about 0.1 eV, is highest (1.19) at the upper end of that range. Within 1.5 eV of the Fermi level it is lowest (0.37) at −1.40 eV."]}, "run_times": {"this_property": ["Our DFT code, r²SCAN single point with density of states (24 atoms, 96 k-points, 588-point k-mesh for the density of states): 17 min on 16 vCPUs (Intel Xeon)."]}}